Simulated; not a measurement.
{"formula": "BaMn(PO4)2", "space_group": "P-3", "property": "lattice thermal conductivity", "of": {"temperature_K": 300}, "method": {"name": "the phonons' Boltzmann equation with three-phonon, four-phonon and isotope scattering but none by spins, and wave-like tunnelling between branches, on forces from r²SCAN+U", "program": "The DFT code, phono3py 4.13 and FourPhonon 1.3, with our own scripts for the force constants", "known_error": "In our test of r²SCAN near 300 K on 44 crystals that are bonded in three dimensions, it lay typically 13% above single crystals' measured values and 50% above polycrystals', and one in ten was off by a factor of 2. None of those was a metal or a magnet, or held hydrogen."}, "notes": ["The crystal is taken as perfectly ordered, and any mixing of its elements on one kind of site, as in a solid solution, would usually lower the conductivity, and greatly if their masses differ widely.", "The conductivity is a mean over directions, for the perfect lattice as it is at 0 K, whether or not that survives to this temperature.", "The force constants were fitted to the forces in 118 randomly displaced supercells, with Born charges found by perturbation theory with PBEsol+U, on the crystal as relaxed in that, with a U of 3.9 eV on Mn.", "The forces are those of the ferromagnetic state that was calculated, at 0 K. Heat that the spins carry is left out, and so is their scattering of phonons. That scattering would lower the lattice's part, above all where the spins are disordered. In our test at 300 K, MnF₂, MnO and MnTe, and NiO and Fe₂O₃ with a U, came out at 0.7 to 1.4 times their measured conductivities, but Cr₂O₃ at 3.4 times.", "The strongest bonds set the cubic forces' share, which says little of a loosely held atom.", "The carriers' medians are weighted by the heat that each mode carries, and that of the free path needn't be the product of the other two. These medians follow whichever modes still carry the heat, so more scattering can raise them.", "The carriers' speed along a direction is only its part that way, and the figures that name no direction are of the mean.", "Branches are counted from the lowest at each wavevector.", "The phonons' mesh has 847 wavevectors, and a listed mode's share of the heat is that of all its equivalent wavevectors together. The modes nearest Γ also stand for the longer waves that the mesh misses, so their shares, and those of the lowest frequencies, depend on the mesh.", "Tunnelling between branches is in the conductivity, and is left out of the shares of the heat and of the medians.", "An element's sites are numbered in the order in which the structure lists them.", "The heat capacity and the diffusivity too are the vibrations' alone.", "Wavevectors q are in the reciprocal axes of the conventional cell.", "The remaining notes are on the crystal's structure and ground state.", "In our tests on oxides, the gap in r²SCAN with a U missed measured ones by 0.5 eV on average, and was about as often too wide as too narrow.", "r²SCAN+U can choose the wrong magnetic order, or give one to a crystal that really has none."], "caution": "The crystal's structure or ground state is in some doubt; see the notes after the results.", "values": {"conductivity_W_per_m_K": 4.3, "conductivity_by_axis_W_per_m_K": {"a": 5.3, "b": 5.3, "c": 2.2}, "isotopically_pure_conductivity_W_per_m_K": 4.3, "conductivity_in_100_nm_grains_W_per_m_K": 3.3, "conductivity_by_axis_within_one_100_nm_grain_W_per_m_K": {"a": 4.2, "b": 4.2, "c": 1.5}, "frequency_below_which_heat_is_carried_in_100_nm_grains_cm-1": {"50%": 113, "90%": 407}, "percent_of_heat_by_the_lowest_three_branches_in_100_nm_grains": 44, "lattice_thermal_diffusivity_mm2_per_s": 2.0, "isochoric_heat_capacity_MJ_per_m3_K": 2.16, "heat_carriers": {"median_free_path_nm": 11, "median_speed_km_per_s": 2.9, "median_lifetime_ps": 4.2, "percent_of_heat_capacity_that_carries_half_the_heat": 2.1}, "heat_carriers_along_the_best_direction": {"median_speed_km_per_s": 2.4, "median_lifetime_ps": 3.4, "percent_of_heat_capacity_that_carries_half_the_heat": 1.7}, "heat_carriers_along_the_worst_direction": {"median_speed_km_per_s": 2.4, "median_lifetime_ps": 10, "percent_of_heat_capacity_that_carries_half_the_heat": 0.27}, "frequency_below_which_heat_is_carried_cm-1": {"50%": 74, "90%": 368}, "percent_of_heat_by_frequency_cm-1": {"0 to 50": 33, "50 to 100": 25, "100 to 150": 15, "150 to 200": 7, "200 to 250": 4, "250 to 300": 4, "300 to 350": 3, "350 to 400": 3, "400 to 450": 3, "over 450": 5}, "percent_of_heat_by_branch": {"1": 15, "2": 19, "3": 22, "4": 3, "5": 8, "6": 7, "7 to 36": 27}, "modes_that_carry_the_most_heat": [{"branch": 2, "at": "q = (1/11, 0, 0)", "equivalent_wavevectors": 6, "frequency_cm-1": 28, "speed_km_per_s": 3.6, "lifetime_ps": 56, "percent_of_heat": 6.5}, {"branch": 3, "at": "q = (1/11, 0, 0)", "equivalent_wavevectors": 6, "frequency_cm-1": 42, "speed_km_per_s": 5.3, "lifetime_ps": 25, "percent_of_heat": 6.5}, {"branch": 3, "at": "q = (0, 0, 1/7)", "equivalent_wavevectors": 2, "frequency_cm-1": 29, "speed_km_per_s": 4.6, "lifetime_ps": 53, "percent_of_heat": 3.0}, {"branch": 3, "at": "q = (1/11, 0, 1/7)", "equivalent_wavevectors": 6, "frequency_cm-1": 53, "speed_km_per_s": 5.1, "lifetime_ps": 12, "percent_of_heat": 2.3}, {"branch": 3, "at": "q = (0, 1/11, 1/7)", "equivalent_wavevectors": 6, "frequency_cm-1": 52, "speed_km_per_s": 5.0, "lifetime_ps": 12, "percent_of_heat": 2.3}, {"branch": 1, "at": "q = (1/11, 0, 0)", "equivalent_wavevectors": 6, "frequency_cm-1": 25, "speed_km_per_s": 3.5, "lifetime_ps": 20, "percent_of_heat": 2.1}, {"branch": 2, "at": "q = (0, 1/11, 1/7)", "equivalent_wavevectors": 6, "frequency_cm-1": 36, "speed_km_per_s": 3.5, "lifetime_ps": 20, "percent_of_heat": 1.8}, {"branch": 1, "at": "q = (0, 1/11, 1/7)", "equivalent_wavevectors": 6, "frequency_cm-1": 28, "speed_km_per_s": 2.7, "lifetime_ps": 32, "percent_of_heat": 1.7}], "heat_capacity_weighted_anharmonic_linewidth_percent_of_frequency": 1.9, "cubic_forces_at_classical_thermal_displacements_percent_of_harmonic": 14, "four_phonon_percent_of_heat_carrying_phonons_scattering": 11, "tunnelling_percent_of_conductivity": 6}, "structure": {"cell": {"a": 4.796, "c": 7.639}, "sites": [["Ba", "1a", 0, 0, 0], ["Mn", "1b", 0, 0, 0.5], ["P", "2d", "1/3", "2/3", 0.29], ["O", "2d", "1/3", "2/3", 0.0912], ["O", "6g", 0.0548, 0.3375, 0.3515]], "relaxed_in": "r²SCAN+U (U = 1.7 eV on Mn)", "starting_structure": "a calculated one from the Alexandria database"}, "ground_state": {"method": "r²SCAN+U", "program": "dft", "energy_above_hull_meV_per_atom": 0, "magnetic_order": "ferromagnetic", "kind_of_order_is_decided_in_this_method": false}, "notes_on_the_results": {"notes": ["The conductivity would be 12% higher without four-phonon scattering, and 1% lower in the relaxation-time approximation.", "Our own correction for the longest sound waves, which phono3py's mesh samples poorly, gives 12% of the conductivity.", "The grains' walls are taken to scatter every phonon. The conductivity in grains includes 0.27 W/(m K) of tunnelling, which was calculated again with the walls' scattering added to the modes' widths. The values by axis within one grain include tunnelling.", "Tunnelling isn't calculated again for the mean values without four-phonon scattering and with one isotope of each element, but is held at 0.27 W/(m K).", "By the fitted force constants, the lowest optical mode at Γ is 91 cm⁻¹, moving the atoms mostly perpendicular to c, with 60% of its kinetic energy on Ba, 21% on O (21% on O2) and 11% on Mn; and the lowest mode of the waves that double the cell, at A, is 66 cm⁻¹, moving the atoms mostly perpendicular to c, with 89% of its kinetic energy on Ba. A mode can be low because its atoms are heavy, so these shares needn't show which atom is held most loosely.", "A separate calculation of its harmonic spectrum, by frozen waves, found no imaginary mode at its own wavevectors.", "The remaining notes are on the crystal's structure and ground state.", "The magnetic order is undecided, since the lowest states are too close to rank with confidence.", "The gap depends on the order: in r²SCAN+U and on the same k-points, another state, with opposed spins and no net moment, has a gap that is 0.06 eV wider."]}, "run_times": {"this_property": ["Drawing of randomly displaced supercells: 2 s on 4 vCPUs (AMD EPYC).", "r²SCAN+U single point, 114 runs (spin-polarised): from 8 s (60 atoms, 4 k-points) to 21 s (60 atoms, 6 k-points) on 16 vCPUs (AMD EPYC), summing to 24 min.", "r²SCAN+U single point, 8 runs (36 atoms, spin-polarised): from 14 s to 18 s (both of those: 2×2×2 k-mesh) on 4 vCPUs (AMD EPYC), summing to 2.1 min.", "PBEsol+U single point, 2 runs (12 atoms, spin-polarised): 5 s (75 k-points) and 13 s (288 k-points) on 4 vCPUs (AMD EPYC).", "PBEsol+U relaxation (12 atoms, 75 k-points, spin-polarised, 7 steps): 18 s on 4 vCPUs (AMD EPYC).", "PBEsol+U single point with band energies, 2 runs (12 atoms, 288 k-points, spin-polarised): 9 s (bands at 40 k-points) and 13 s (bands at 90 k-points) on 16 vCPUs (AMD EPYC).", "PBEsol+U DFPT permittivity and Born charges with their ground state (12 atoms, 150 k-points, further k-points of its own for the field's response, spin-polarised): 19 s on 16 vCPUs (AMD EPYC).", "phono3py and FourPhonon, phonon Boltzmann transport with three-phonon scattering and randomly sampled four-phonon processes, after a fit of force constants to given forces (12 atoms, 847 three-phonon q-points): 5.7 min on 16 vCPUs (AMD EPYC).", "Together these used 8.2 vCPU-hours."]}}